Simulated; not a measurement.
{"fragment": "CH3N(C)CH2CNCH", "formula": "C5H6N2", "face": "Ni(111)", "about": "Part of a network of reactions for the thermal atomic layer deposition of Ni on itself. The slab was cut from the crystal at rev-vdW-DF2's lattice (a = 3.497 Å), and is 6.1 Å thick, with its lowest 50% of atoms held. It's a magnet in rev-vdW-DF2, with up to 0.7 μB on an atom, and the learned potentials that proposed its structures take no spin. In rev-vdW-DF2's tests of this slab with Cl, CO and an adatom, a finer k-mesh than the energies' moved an energy of adsorption by up to 0.01 eV (0.8%), a wider cell (where the site was the same) by 0.007 eV (0.4%), and more held layers by 0.01 eV (0.6%), where the percentages are of those energies' mean size. r²SCAN+rVV10 makes the clean slab a stronger magnet than rev-vdW-DF2 does (0.81 μB an atom against 0.65), and can stand apart on it: counted from CH₄ and H₂, it puts a C atom 0.48 eV higher, against at most 0.13 on the pure metals without spin.", "method": "Plane-wave PAW DFT. rev-vdW-DF2 made the structures and vibrations, from starts that learned potentials proposed, and r²SCAN+rVV10, optB88-vdW and RPBE are single points on those structures. optB88-vdW is close kin to rev-vdW-DF2, so their agreement shows little, and RPBE has no dispersion, so it binds large fragments too weakly. A star marks what is adsorbed. Each fragment is alone in its cell on a clean face, where a film that grows is crowded and rough. Energies are electronic, with no zero-point energy unless they say so. The slab is Ni64, with its lowest 32 atoms held, in a cell of 0.85 nm² by 22.5 Å, with a dipole correction. Its k-mesh is 2×2 shifted for structures and 3×3 shifted for energies, which are extrapolated from a Gaussian smearing of 0.2 eV. Each energy had a search for lower electronic states. rev-vdW-DF2's also tested for a magnet, and the other methods have spin only where it found one. Free molecules and solids were relaxed in rev-vdW-DF2 too, in cells and meshes of their own, and each method has one cutoff for them and the slab. Atoms count as bonded within 1.22 times the sum of their covalent radii plus 0.1 Å, and hollows of different stacking aren't told apart. Wavenumbers are with the slab held still, so by the reduced mass the stretch of a bond to one of its atoms is too low, by up to about half where that atom is much the lighter.", "search": "The learned potential PET-MAD relaxed 112 starts, which were made by docking it at random sites. It then tried 96 changes to the lowest. Another learned potential relaxed 144 more starts. DFT relaxed 5 of the proposed structures.", "known_errors": ["Against 9 binding energies of H, O and small molecules on Ru, Rh and Ir, derived from measurements, the mean absolute error was 0.33 eV (29% of the mean size) in rev-vdW-DF2, 0.49 (43%) in r²SCAN+rVV10, 0.33 (29%) in optB88-vdW and 0.29 (25%) in RPBE. In rev-vdW-DF2, all of them were too strong. RPBE's error is mostly that of NH₃ and two alkanes, which it binds too weakly or not at all. In rev-vdW-DF2, 7 differences between them of over 0.2 eV (0.61 on average) were 25% off, and 100% had the right sign. So rev-vdW-DF2 missed our pass mark (0.2 eV and 25%, with differences under 50% off and 85% right in sign). Trends between faces are barely tested. No measured case had a halogen, a precursor or a large ligand, or was on Mo or a compound.", "A random 75 early fragments were searched again, about three times as hard and from another seed. In rev-vdW-DF2 that found a state over 0.1 eV lower (3% of a mean formation energy) in 6 of them, by at most 0.8 eV. The larger ones among them had had about 50 to 65 starts on PET-MAD, where later ones have 112."], "first_starts_that_became_something_else_on_PET-MAD": {"cyclo[CCH2N(CH3)CCHN]*": 7, "cyclo[C(NCH)CH2N(CH3)C]*": 5, "CH2CNCH* + CH3NC*": 3, "cyclo[CCH2N(CH3)CN(CH)]*": 1}, "formation_energy_eV": {"reaction": "5 CH4(g) + 2 NH3(g) → CH3N(C)CH2CNCH* + 10 H2(g)", "rev-vdW-DF2": 6.4, "r²SCAN+rVV10": 7.35, "optB88-vdW": 6.44, "RPBE": 8.98, "range": "2.58 eV, 35% of their mean size (0.95 eV without RPBE)", "signs": "agree"}, "in_rev-vdW-DF2": {"bonded": "C to 3 Ni (×2); C to 2 Ni; N to 1 Ni", "bonds_to_the_slab_Å": {"C1–Ni(s)": [1.82, 1.85, 1.9], "C10–Ni(s)": [1.91, 2.2], "N11–Ni(s)": [2.17], "C12–Ni(s)": [1.89, 2.01, 2.13]}, "own_bonds_Å": {"C1–N2": 1.33, "N2–C3": 1.46, "N2–C7": 1.45, "C7–C10": 1.53, "C10–N11": 1.36, "N11–C12": 1.36}, "bader_charge_e": -0.82, "bader_charges_e": {"C1": 0.13, "N2": -1.13, "C3": 0.34, "C7": 0.35, "C10": 0.22, "N11": -1.09, "C12": 0.11}, "work_function_eV": {"clean": 5.33, "with_it": 4.08}, "d_band_centre_of_the_bonded_atoms_when_clean_eV": -1.46, "moment_of_the_cell_μB": {"clean": 41.45, "with_it": 37.95}, "largest_move_of_a_slab_atom_Å": 0.15, "wavenumbers_cm-1": "63 93 103 135 187 228 244 259 329 343 381 408 416 467 536 610 657 875 927 978 1064 1085 1090 1110 1171 1202 1247 1259 1374 1391 1420 1428 1498 2797 2895 2926 2929 2981 3045", "poses_and_their_eV_above_it_on_the_structures_mesh": [["C to 3 Ni (×2); C to 2 Ni; N to 1 Ni", 0.0], ["C to 3 Ni (×2); C to 2 Ni; N to 1 Ni", 0.1], ["C to 3 Ni (×3); N to 1 Ni", 0.12]], "structure_Å": "C1 0.00 0.00 1.21; N2 0.08 0.40 2.48; C3 0.83 -0.32 3.50; H4 0.16 -0.72 4.27; H5 1.37 -1.14 3.01; H6 1.56 0.36 3.97; C7 -0.64 1.60 2.85; H8 -1.57 1.32 3.39; H9 -0.02 2.18 3.56; C10 -1.03 2.52 1.69; N11 -1.96 3.40 2.14; C12 -2.36 4.50 1.44; H13 -3.01 5.16 2.07; Ni(s) -1.25 0.76 0.07; Ni(s) 0.00 -1.42 0.07; Ni(s) 1.27 0.75 0.01; Ni(s) -2.54 2.84 0.12; Ni(s) 0.01 2.90 0.13; Ni(s) -3.72 5.02 0.06; Ni(s) -1.25 5.11 0.04"}, "run_times": ["a search for a fragment's poses with the learned potential PET-MAD (77 atoms): 729 s on 16 vCPUs (AMD EPYC).", "relaxations with a learned potential, and not DFT (77 atoms): 28 s on one shared H100.", "rev-vdW-DF2 relaxation of a slab, 6 runs (64 to 77 atoms): 78 to 1,418 s each on 16 vCPUs (AMD EPYC, Intel Xeon).", "rev-vdW-DF2 single point on a slab, with a search for lower electronic states, 3 runs (64 to 77 atoms): 145 to 585 s each on 16 vCPUs (AMD EPYC, Intel Xeon).", "r²SCAN+rVV10 single point on a slab, with a search for lower electronic states, 2 runs (64 to 77 atoms): 550 to 877 s each on 16 vCPUs (Intel Xeon).", "optB88-vdW single point on a slab, with a search for lower electronic states, 2 runs (64 to 77 atoms): 158 to 500 s each on 16 vCPUs (AMD EPYC, Intel Xeon).", "RPBE single point on a slab, with a search for lower electronic states, 2 runs (64 to 77 atoms): 281 to 316 s each on 16 vCPUs (Intel Xeon).", "rev-vdW-DF2 force constants of an adsorbate by finite differences in the DFT code, 3 runs (77 atoms): 435 to 975 s each on 16 vCPUs (AMD EPYC)."]}